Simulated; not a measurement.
{"formula": "Ni2HfSn", "space_group": "Fm-3m", "property": "thermal expansion", "method": {"name": "the quasi-harmonic approximation to first order (Grüneisen's relation), by finite displacements in r²SCAN", "program": "The DFT code for the forces and stresses, with our own scripts for the phonons and their sums", "known_error": "In our test of r²SCAN on 24 metals, mostly elements, the mean coefficient near 300 K was typically 10% from the measured one, and nine in ten were within 27%."}, "notes": ["The phonons are frozen waves at 2 special wavevectors, in supercells of up to 16 atoms, with the crystal pulled and pushed by up to 0.8%.", "The modes and the stiffness are kept as at 0 K, so above 300 K a real crystal's coefficient usually rises further than these do.", "The full quasi-harmonic approximation, which lets the crystal soften as it swells, is no surer than the first order. Here the full approximation takes each frequency as a straight line in the strain. In our test on seven cubic crystals, a fifth to a third of its rise over the first-order value came from that simplification.", "In our test, a finer set of wavevectors typically moved the Grüneisen parameter of a group of modes by under 0.1, but by up to 0.4, and its mean frequency by up to 6%.", "The listed modes are at the volume of 0 K, and their Grüneisen parameters are for pressure from all sides. A single mode's is less sure than a group's, above all at a low frequency.", "Left out are defects, melting and other changes of phase, and any anharmonicity beyond the modes' shift with strain.", "A mean coefficient is over the directions, and at one temperature unless a range is named. The bulk moduli are Reuss's bound. Those at 0 and 300 K are the static lattice's at those temperatures' volumes, so they have only the softening that comes from swelling. The modes are grouped by frequency, and their Grüneisen parameters are weighted by heat capacity. Those, the thermal pressures and any compliances are at the volume of 0 K with zero-point motion, and the mean coefficient is the thermal pressure over three times the modulus there.", "Wavevectors q are in the reciprocal axes of the conventional cell.", "The values leave out spin–orbit coupling.", "The remaining notes are on the crystal's structure and ground state.", "A real form can lie above another if it is made at high pressure or temperature. DFT can also misrank two forms, as r²SCAN puts rutile above anatase, and hcp Co above bcc."], "structure": {"cell": {"a": 6.227}, "sites": [["Ni", "8c", 0.25, 0.25, 0.25], ["Hf", "4a", 0, 0, 0], ["Sn", "4b", 0.5, 0.5, 0.5]], "relaxed_in": "r²SCAN", "starting_structure": "a measured one from the Crystallography Open Database"}, "values": {"mean_linear_expansion_at_300_K_1e-6_per_K": 13.4, "mean_linear_expansion_by_temperature_1e-6_per_K": {"100 K": 10.5, "200 K": 12.9, "300 K": 13.4, "400 K": 13.6, "500 K": 13.8, "700 K": 13.9, "1000 K": 14.0, "1300 K": 14.1}, "mean_linear_expansion_from_300_to_1000_K_1e-6_per_K": 13.8, "fully_quasi_harmonic_expansion_at_300_K_1e-6_per_K": 14.8, "electrons_part_of_expansion_1e-6_per_K": 0.1, "mean_gruneisen_parameter_at_300_K": 2.5, "mean_frequency_by_third_of_the_modes_cm-1": {"lowest": 77, "middle": 129, "highest": 177}, "gruneisen_parameter_by_third_of_the_modes": {"lowest": 2.7, "middle": 2.6, "highest": 2.3}, "part_of_mean_expansion_by_third_of_the_modes_1e-6_per_K": {"lowest": 4.8, "middle": 4.5, "highest": 4.0}, "thermal_pressure_at_300_K_MPa_per_K": 6.7, "zero_point_swelling_percent_of_volume": 0.37, "volume_at_300_K_Å3_per_atom": 15.29, "density_at_300_K_g_per_cm3": 11.26, "static_bulk_modulus_GPa": 169, "bulk_modulus_at_0_K_GPa": 166, "bulk_modulus_at_300_K_GPa": 160, "heat_capacity_at_constant_pressure_at_300_K_J_per_K_mol_atoms": 25.2, "specific_heat_at_300_K_J_per_g_K": 0.243, "electrons_part_of_heat_capacity_J_per_K_mol_atoms": 0.3, "calculated_wavevectors": [{"at": "q = (1/4, 1/4, 1/4)", "percent_of_zone": 25.0, "modes_as_cm-1_and_gruneisen_parameter": [[47, 1.9], [47, 1.9], [90, 3.2], [103, 3.5], [103, 3.5], [105, 2.1], [155, 2.3], [158, 2.4], [158, 2.4], [177, 2.33], [178, 2.34], [178, 2.34]]}, {"at": "q = (3/4, 1/4, 1/4)", "percent_of_zone": 75.0, "modes_as_cm-1_and_gruneisen_parameter": [[55, 4.3], [77, 2.0], [85, 2.4], [100, 2.0], [111, 2.2], [129, 2.3], [132, 2.9], [147, 2.5], [148, 2.7], [182, 2.2], [189, 2.4], [189, 2.27]]}]}, "measured": ["Measured: density 11.35 g/cm³ (AlCu2Mn type, powder, X-ray density).", "Measured: volume 15.19 Å³/atom (diffraction)."], "ground_state": {"method": "r²SCAN", "program": "dft", "energy_above_hull_meV_per_atom": 71, "magnetic_order": "none"}, "notes_on_the_results": {"notes": ["The wavevectors were chosen by the learned potentials PET-OMAD and PET-MAD, which give 14.6 and 13.3 × 10⁻⁶/K for the mean coefficient at 300 K, on structures that the potentials relaxed and DFT didn't. In our tests such a set typically missed a denser one's mean coefficient by 1%, and one time in ten by 4%.", "No mode at these wavevectors has a negative Grüneisen parameter.", "In DFT the crystal has no imaginary mode at the wavevectors that were calculated for these numbers, near the volume that zero-point motion gives it. The electrons are smeared by 0.25 eV, which can hide an instability that comes from states near the Fermi level. The crystal is stable throughout the zone in the learned potentials PET-OMAD, PET-MAD and PET-OMat, on structures that the potentials relaxed and DFT didn't.", "A separate calculation of its harmonic spectrum, by frozen waves, found no imaginary mode at its own wavevectors.", "The remaining notes are on the crystal's structure and ground state.", "Another structure of this formula, one from OQMD in space group P6_3/mmc, lies 25 meV per atom below the crystal."]}, "run_times": {"this_property": ["The learned potential PET-OMAD, relaxation, and quasi-harmonic phonons in supercells (4-atom unit cell): 49 s on 4 vCPUs (AMD EPYC).", "The learned potential PET-MAD, relaxation, and quasi-harmonic phonons in supercells (4-atom unit cell): 65 s on 4 vCPUs (AMD EPYC).", "The learned potential PET-OMat, relaxation, and quasi-harmonic phonons in supercells (4-atom unit cell): 46 s on 4 vCPUs (AMD EPYC).", "r²SCAN single point, 6 runs (4 atoms, 13×13×13 k-mesh): 7 to 10 s each on 4 vCPUs (Intel Xeon), summing to 56 s.", "r²SCAN single point, 12 runs (16 atoms, 128 k-points): 31 to 52 s each on 16 vCPUs (Intel Xeon), summing to 7.7 min.", "Together these used 2.3 vCPU-hours."]}}